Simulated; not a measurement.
{"formula": "V3Si", "space_group": "I-42m", "property": "electric field gradients and quadrupole couplings", "method": {"name": "r²SCAN", "program": "dft", "known_error": "In our tests on 74 crystals, none a known magnet or with a U, 83 quadrupole couplings lay typically 10% from the measured ones, but small ones can be far off, and in four salts with nearly degenerate d orbitals Fe's Mössbauer splittings were mostly 1.6 to 3 times too large."}, "notes": ["The gradients are for atoms at rest. Vzz is the tensor's principal value of largest size. A coupling is the size of eQVzz/h, for the isotope's tabulated quadrupole moment Q (Stone, IAEA, INDC(NDS)-0833, 2021). A site's number counts its element's sites in the structure's order.", "The gradients are those of the magnetic state, whose order, uneven filling of the orbitals or slight distortion can give a site a gradient or an asymmetry that the structure's symmetry forbids. Where it makes a site's atoms differ, the largest is given. An NQR line leaves out the hyperfine field of that order, which would split it."], "caution": "Some of these results are doubtful; see the notes after them.", "structure": {"cell": {"a": 9.358, "c": 4.827}, "sites": [["V", "8f", 0.3508, 0, 0], ["V", "8i", 0.0832, 0.0832, 0.2297], ["V", "8i", 0.2159, 0.2159, 0.7697], ["Si", "8g", 0.288, 0, 0.5]], "relaxed_in": "r²SCAN", "starting_structure": "a calculated one from the Alexandria database"}, "values": {"sites": {"V1": {"Vzz_1e21_V_per_m2": 3.76, "asymmetry": 0.63, "Vzz_axis": "at 70° to its shortest bond (to Si)", "isotope": "51V", "quadrupole_coupling_size_MHz": 4.72, "highest_NQR_line_MHz": 0.971}, "V2": {"Vzz_1e21_V_per_m2": 4.25, "asymmetry": 0.08, "Vzz_axis": "towards a neighbouring V", "isotope": "51V", "quadrupole_coupling_size_MHz": 5.35, "highest_NQR_line_MHz": 1.15}, "V3": {"Vzz_1e21_V_per_m2": 3.28, "asymmetry": 0.11, "Vzz_axis": "at 56° to its shortest bond (to Si)", "isotope": "51V", "quadrupole_coupling_size_MHz": 4.13, "highest_NQR_line_MHz": 0.884}, "Si": {"Vzz_1e21_V_per_m2": 2.89, "asymmetry": 0.3}}}, "ground_state": {"method": "r²SCAN", "program": "dft", "energy_above_hull_meV_per_atom": 115, "magnetic_order": "antiferromagnetic", "kind_of_order_is_decided_in_this_method": false}, "notes_on_the_results": {"notes": ["By Löwdin's projections, V1's d orbitals hold 4.04 electrons, and dxy + dx²−y² − (dxz + dyz)/2 − dz² is +0.16, with z along the axis of Vzz; V2's d orbitals hold 4.06 electrons, and dxy + dx²−y² − (dxz + dyz)/2 − dz² is −0.14, with z along the axis of Vzz; V3's d orbitals hold 3.98 electrons, and dxy + dx²−y² − (dxz + dyz)/2 − dz² is +0.14, with z along the axis of Vzz. These counts move charge from anions to cations, so they compare only between sites with like neighbours, and to about 0.03 electron. A positive imbalance makes Vzz more positive, but uneven p orbitals, which aren't counted, often outweigh it.", "At Si, a coarser mesh of k-points may change the gradient by up to a quarter, or by 0.04 × 10²¹ V/m² where it is small.", "The remaining notes are on the crystal's structure and ground state.", "The crystal lies 115 meV per atom above another structure of this formula, a measured one (COD 2300555) in space group Pm-3n.", "The magnetic order is undecided, since the lowest states are too close to rank with confidence. DFT often gives a metal weak moments that the real one lacks, so this one's may not be real."]}, "run_times": {"this_property": ["r²SCAN single point with electric field gradients, 2 runs (32 atoms, spin-polarised): 1.9 min (224 k-points) and 2.0 min (160 k-points) on 16 vCPUs (AMD EPYC).", "r²SCAN single point (32 atoms, 250 k-points, spin-polarised): 2.3 min on 16 vCPUs (AMD EPYC).", "Together these used 99 vCPU-minutes."]}}